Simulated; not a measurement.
{"formula": "LiAuGa2Se4", "space_group": "I-4", "property": "effective masses", "method": {"name": "r²SCAN without spin–orbit coupling or phonons, as the bare bands' conductivity masses, averaged over each edge's carriers at 300 K", "program": "The DFT code and BoltzTraP2 26.3.1", "known_error": "In our tests against HSE06 with spin–orbit coupling, r²SCAN's mean masses were 8% off for the electrons of 12 semiconductors and 13% off for the holes of nine, which were mostly too light."}, "notes": ["A carrier's mass is the harmonic mean over directions.", "The distance to the next band is the least at one k-point, among the states within 0.1 eV of the edge.", "Spin–orbit coupling on its heavy atoms can change the masses markedly.", "The remaining notes are on the crystal's structure and ground state.", "The gap in r²SCAN is typically 20 to 30% too narrow, by our tests."], "values": {"electron_mass_mₑ": 0.15, "electron_masses_by_direction_mₑ": {"in the ab plane": 0.14, "along c": 0.16}, "electron_density_of_states_mass_mₑ": 0.14, "effective_density_of_conduction_states_at_300_K_per_cm3": 1.3e+18, "conduction_bottom_at": "Γ", "distance_to_the_next_conduction_band_eV": 1.76, "hole_mass_mₑ": 1.2, "hole_masses_by_direction_mₑ": {"in the ab plane": 1.2, "along c": 1.3}, "hole_density_of_states_mass_mₑ": 2.2, "effective_density_of_valence_states_at_300_K_per_cm3": 8.1e+19, "valence_top_at": "Γ", "distance_to_the_next_valence_band_eV": 0.01}, "structure": {"cell": {"a": 5.89, "c": 11.004}, "sites": [["Li", "2a", 0, 0, 0], ["Au", "2c", 0, 0.5, 0.25], ["Ga", "2b", 0, 0, 0.5], ["Ga", "2d", 0, 0.5, 0.75], ["Se", "8g", 0.2276, 0.2555, 0.6219]], "relaxed_in": "r²SCAN", "starting_structure": "a calculated one from the Open Quantum Materials Database"}, "ground_state": {"method": "r²SCAN", "program": "dft", "energy_above_hull_meV_per_atom": 42, "magnetic_order": "none"}, "run_times": {"this_property": ["r²SCAN single point with band energies (8 atoms, 4×4×4 k-mesh, bands at 39 k-points): 19 s on 4 vCPUs (Intel Xeon).", "r²SCAN single point with band energies, 5 runs (8 atoms, 4×4×4 k-mesh): from 16 s (bands at 258 k-points) to 25 s (bands at 250 k-points) on 16 vCPUs (Intel Xeon), summing to 1.8 min.", "BoltzTraP2, band interpolation and Boltzmann transport (8 atoms, 4 bands, 777 irreducible k-points): 21 s on 4 vCPUs (AMD EPYC).", "Together these used 31 vCPU-minutes."]}}